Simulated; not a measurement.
{"formula": "AgCuPdF6", "space_group": "P4_2nm", "property": "magnetic ground state among collinear orders", "method": {"name": "r²SCAN", "program": "dft", "known_error": "On insulators without a U in our tests, it told rightly whether a magnet has a net moment or is an antiferromagnet in 124 of 135, missed measured ordered moments by 0.4 μB on average, and gave an order to 9 of 22 that really have none. Its competing phases and elements may have used one too. Put on one zero, their energies agreed within 0.13 meV per atom in nine of ten, but about one magnetic run in fifty ended in another state."}, "notes": ["The moments are spins alone, and a site's is that within a sphere whose radius is about 0.4 of its atom's shortest bond.", "A label such as F1 counts that element's sites, in the structure's order."], "caution": "Some of these results are doubtful; see the notes after them.", "structure": {"cell": {"a": 4.909, "c": 9.863}, "sites": [["Ag", "2a", 0, 0, 0], ["Cu", "2a", 0, 0, 0.3336], ["Pd", "2a", 0, 0, 0.6708], ["F", "4c", 0.1806, 0.1806, 0.4893], ["F", "4c", 0.1995, 0.1995, 0.1921], ["F", "4c", 0.2238, 0.2238, 0.8221]], "relaxed_in": "r²SCAN", "starting_structure": "a calculated one from the Alexandria database"}, "values": {"magnetic_order": "ferrimagnetic", "kind_of_order_is_decided_in_this_method": true, "net_moment_μB_per_formula_unit": 0.0, "site_moments_μB": {"Ag": 0.23, "Cu": 0.93, "Pd": -1.18, "F1": 0.03}, "list_of_orders": [{"order": "the ground state's order (spins opposed in all of the Cu–Pd pairs at 3.33 Å and all at 3.82 Å)", "energy_meV_per_magnetic_atom": -194}, {"order": "spins opposed in half of the Cu–Pd pairs at 3.33 Å and all at 3.82 Å", "energy_meV_per_magnetic_atom": -190}, {"order": "spins opposed in none of the Cu–Pd pairs at 3.33 Å and all at 3.82 Å", "energy_meV_per_magnetic_atom": -186}, {"order": "spins opposed in all of the Cu–Pd pairs at 3.33 Å and half at 3.82 Å", "energy_meV_per_magnetic_atom": -109}, {"order": "parallel spins", "energy_meV_per_magnetic_atom": 0}]}, "ground_state": {"method": "r²SCAN", "program": "dft", "energy_above_hull_meV_per_atom": 48}, "notes_on_the_results": {"notes": ["By their coarse meshes of k-points, the list's energies can be several meV off.", "Spins are opposed in all of the Cu–Pd pairs at 3.33 Å and in all at 3.82 Å. The pairs that F bridges at over 140° are Cu–F–Pd at 3.82 Å (141°), all opposed.", "This is the lowest state found from 14 collinear starts. The list's distances and energies, per Cu or Pd atom, are from rougher runs with fewer k-points, on one structure close to the final one. With the two compared states relaxed and with the full k-points, this state lies 132 meV per Cu or Pd atom below parallel spins. The list leaves out further states, from −9.5 up.", "Parallel spins gain 44 meV per Cu or Pd atom over the state without moments, to which they first led, when they are relaxed from the opposed order's symmetrised structure and larger moments. That shifts atoms by up to 0.20 Å, and the gain includes any tilts or other moves that come with it. The comparison of the orders is with that state.", "Without a U, the gap in r²SCAN of a compound with moments on an open d shell can be several times too narrow."]}}